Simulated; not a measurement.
{"series": "K on Si's site in different crystals", "what_changes": "the host, in order of its band gap", "about": "These values are gathered from the members' own records, and the series may have further members that aren't given here. A pair of members is compared in the methods that have both. The methods disagree on it if two put it in opposite orders, each by more than any stated margin, and it's otherwise too close to tell if one is within that margin. Signs are counted likewise. A percentage is null where the mean size is within the margin. Agreement between methods doesn't show that they're right.", "quantities": [{"quantity": "the donor level, at which it stops being positive, in eV below the conduction-band bottom", "methods_and_checks": ["Each member is one guest atom in a supercell at one k-point, corrected for the cell's size, and usually by a larger cell in r²SCAN, which in narrow gaps has four. With VASP its structures were searched for in PBEsol and relaxed in r²SCAN, with rVV10 where that is named. The hybrids HSE06 and DD-RSH-CAM, in our DFT code, start mainly from those and from each other's, and r²SCAN's levels are set against HSE06's band edges, so the three aren't independent. Spin–orbit coupling is left out. Where an element has several sites, members may be on different ones. A value that isn't settled is left out, and the members' own records have further doubts. On 104 measured levels r²SCAN was 14% of the gap off on average, which passed our mark. It missed on 3d metals on a site and in Ge. On 105 measured levels HSE06 was 13% of the gap off on average, which passed our mark. It missed on 3d metals on a site, on interstitials and in Ge. On 98 measured levels DD-RSH-CAM was 16% of the gap off on average, which passed our mark. It missed on 3d metals on a site, on interstitials, in Ge, on single acceptors, on interstitial hydrogen and on 3d metals. The tests of the method as it's run here weren't blind: the calculation, and our rules for which values count, were refined after results on those cases had been seen, though nothing was fitted to them. In earlier blind tests against measurement, all three passed our mark on hydrogen and missed it on single donors, and r²SCAN passed it on 3d metals and missed it on single acceptors. A level in the gap is never negative, so the tally of signs says nothing here."], "members": [{"member": "GeSi3 (P-4m2)", "r²SCAN": 0.65, "HSE06": 0.72, "DD-RSH-CAM": 0.76}, {"member": "GeSi (F-43m)", "r²SCAN": 0.69, "HSE06": 0.71, "DD-RSH-CAM": 0.65}, {"member": "Si (Fd-3m)", "r²SCAN": 0.57, "HSE06": 0.68, "DD-RSH-CAM": 0.6}, {"member": "SiC (F-43m)", "r²SCAN": 0.73, "HSE06": 0.85, "DD-RSH-CAM": 0.91}, {"member": "SiC (P6_3mc)", "r²SCAN": 1.87, "HSE06": 1.99, "DD-RSH-CAM": 2.04}, {"member": "Si2CN4 (Aea2)", "note": "It is (+1/−1) in r²SCAN and HSE06. HSE06 isn't given the part of the larger supercell's change that it has already gained.", "r²SCAN": 4.06, "HSE06": 4.01, "DD-RSH-CAM": 5.08}, {"member": "Si3N4 (P6_3/m)", "note": "It isn't settled in r²SCAN. In HSE06 and DD-RSH-CAM a state came from a start with a further trapped hole, which r²SCAN wasn't given.", "HSE06": 5.1, "DD-RSH-CAM": 5.44}, {"member": "ZrSiO4 (I4_1/amd)", "r²SCAN": 4.23, "HSE06": 4.24, "DD-RSH-CAM": 5.02}, {"member": "Si3N4 (P31c)", "note": "None is counted, though there may be one, in r²SCAN. It isn't settled in HSE06 and DD-RSH-CAM."}, {"member": "Si2ON2 (Cmc2_1)", "note": "It is (+1/−1) in HSE06. In DD-RSH-CAM a state came from a start with a further trapped hole, which r²SCAN wasn't given. It was also given starting structures that our other runs suggested, which other members may have lacked.", "r²SCAN": 5.32, "HSE06": 4.89, "DD-RSH-CAM": 5.85}, {"member": "HfSiO4 (I4_1/amd)", "r²SCAN": 4.94, "HSE06": 4.84, "DD-RSH-CAM": 5.66}], "agreement": {"margin": 0.05, "all methods": {"on_each_member's_sign": {"agree": 10, "disagree": 0}, "on_each_pair's_order": {"agree": 37, "disagree": 3, "too_close_to_tell": 5}}, "DD-RSH-CAM against HSE06": {"on_each_member's_sign": {"agree": 10, "disagree": 0}, "on_each_pair's_order": {"agree": 38, "disagree": 3, "too_close_to_tell": 4}, "mean_difference": 0.398, "mean_absolute_difference_as_percent_of_the_mean_size": 15.2, "mean_absolute_difference_in_changes_between_members_as_percent_of_their_mean_size": 23.4}, "r²SCAN against HSE06": {"on_each_member's_sign": {"agree": 9, "disagree": 0}, "on_each_pair's_order": {"agree": 31, "disagree": 0, "too_close_to_tell": 5}, "mean_difference": 0.0144, "mean_absolute_difference_as_percent_of_the_mean_size": 4.5, "mean_absolute_difference_in_changes_between_members_as_percent_of_their_mean_size": 8.2}}}, {"quantity": "the acceptor level, at which it turns negative, in eV above the valence-band top", "methods_and_checks": ["Each member is one guest atom in a supercell at one k-point, corrected for the cell's size, and usually by a larger cell in r²SCAN, which in narrow gaps has four. With VASP its structures were searched for in PBEsol and relaxed in r²SCAN, with rVV10 where that is named. The hybrids HSE06 and DD-RSH-CAM, in our DFT code, start mainly from those and from each other's, and r²SCAN's levels are set against HSE06's band edges, so the three aren't independent. Spin–orbit coupling is left out. Where an element has several sites, members may be on different ones. A value that isn't settled is left out, and the members' own records have further doubts. On 104 measured levels r²SCAN was 14% of the gap off on average, which passed our mark. It missed on 3d metals on a site and in Ge. On 105 measured levels HSE06 was 13% of the gap off on average, which passed our mark. It missed on 3d metals on a site, on interstitials and in Ge. On 98 measured levels DD-RSH-CAM was 16% of the gap off on average, which passed our mark. It missed on 3d metals on a site, on interstitials, in Ge, on single acceptors, on interstitial hydrogen and on 3d metals. The tests of the method as it's run here weren't blind: the calculation, and our rules for which values count, were refined after results on those cases had been seen, though nothing was fitted to them. In earlier blind tests against measurement, all three passed our mark on hydrogen and missed it on single donors, and r²SCAN passed it on 3d metals and missed it on single acceptors. A level in the gap is never negative, so the tally of signs says nothing here."], "members": [{"member": "GeSi3 (P-4m2)", "note": "It is (0/−2) in HSE06 and DD-RSH-CAM. None was found in r²SCAN.", "HSE06": 0.89, "DD-RSH-CAM": 0.86}, {"member": "GeSi (F-43m)", "r²SCAN": 0.76, "HSE06": 0.74, "DD-RSH-CAM": 0.68}, {"member": "Si (Fd-3m)", "r²SCAN": 0.96, "HSE06": 0.89, "DD-RSH-CAM": 0.85}, {"member": "SiC (F-43m)", "r²SCAN": 2.04, "HSE06": 1.83, "DD-RSH-CAM": 2.04}, {"member": "SiC (P6_3mc)", "r²SCAN": 1.81, "HSE06": 1.54, "DD-RSH-CAM": 1.8}, {"member": "Si2CN4 (Aea2)", "note": "It is (+1/−1) in r²SCAN and HSE06. HSE06 isn't given the part of the larger supercell's change that it has already gained.", "r²SCAN": 1.71, "HSE06": 1.77, "DD-RSH-CAM": 2.44}, {"member": "Si3N4 (P6_3/m)", "note": "It isn't settled in r²SCAN. In HSE06 and DD-RSH-CAM a state came from a start with a further trapped hole, which r²SCAN wasn't given.", "HSE06": 1.22, "DD-RSH-CAM": 1.97}, {"member": "ZrSiO4 (I4_1/amd)", "r²SCAN": 2.48, "HSE06": 2.28, "DD-RSH-CAM": 3.18}, {"member": "Si3N4 (P31c)", "r²SCAN": 1.38, "HSE06": 1.2, "DD-RSH-CAM": 1.97}, {"member": "Si2ON2 (Cmc2_1)", "note": "It is (+1/−1) in HSE06. In DD-RSH-CAM a state came from a start with a further trapped hole, which r²SCAN wasn't given. It was also given starting structures that our other runs suggested, which other members may have lacked.", "r²SCAN": 1.84, "HSE06": 1.7, "DD-RSH-CAM": 2.99}, {"member": "HfSiO4 (I4_1/amd)", "r²SCAN": 2.41, "HSE06": 2.5, "DD-RSH-CAM": 3.51}], "agreement": {"margin": 0.05, "all methods": {"on_each_member's_sign": {"agree": 11, "disagree": 0}, "on_each_pair's_order": {"agree": 45, "disagree": 7, "too_close_to_tell": 3}}, "DD-RSH-CAM against HSE06": {"on_each_member's_sign": {"agree": 11, "disagree": 0}, "on_each_pair's_order": {"agree": 48, "disagree": 5, "too_close_to_tell": 2}, "mean_difference": 0.521, "mean_absolute_difference_as_percent_of_the_mean_size": 36.2, "mean_absolute_difference_in_changes_between_members_as_percent_of_their_mean_size": 81.6}, "r²SCAN against HSE06": {"on_each_member's_sign": {"agree": 9, "disagree": 0}, "on_each_pair's_order": {"agree": 32, "disagree": 3, "too_close_to_tell": 1}, "mean_difference": 0.104, "mean_absolute_difference_as_percent_of_the_mean_size": 8.6, "mean_absolute_difference_in_changes_between_members_as_percent_of_their_mean_size": 21.4}}}, {"quantity": "formation energy from the elements at 0 K, with the Fermi level in mid-gap, in eV", "methods_and_checks": ["The guest comes from its element at 0 K, and any atom that it replaces returns to its own, so no compound limits their chemical potentials. The Fermi level is in the middle of HSE06's gap, and each method has its own lowest charge there. The elements have r²SCAN's structures and magnetic orders in each method, but for weak moments and moves worth under 0.05 eV, and any change that r²SCAN found in a larger supercell is added in each. Unless it's noted otherwise, the r²SCAN and rev-vdW-DF2 values are VASP's, shifted by our DFT code's difference from it on single points in r²SCAN. The HSE06 value comes from the same code and supercells as its levels, with no dispersion forces. The rev-vdW-DF2 value comes from single points in VASP on r²SCAN's structures and spins, at each charge within 0.5 eV of the lowest in r²SCAN. HSE06's and rev-vdW-DF2's formation energies haven't been checked against measurements."], "members": [{"member": "GeSi3 (P-4m2)", "r²SCAN": 4.15, "rev-vdW-DF2": 3.61}, {"member": "GeSi (F-43m)", "r²SCAN": 3.93, "HSE06": 4.31, "rev-vdW-DF2": 3.32}, {"member": "Si (Fd-3m)", "r²SCAN": 4.72, "HSE06": 5.1, "rev-vdW-DF2": 4.25}, {"member": "SiC (F-43m)", "note": "The charge in mid-gap is +1 in r²SCAN, +1 in HSE06, 0 in rev-vdW-DF2.", "r²SCAN": 9.35, "HSE06": 10.08, "rev-vdW-DF2": 9.71}, {"member": "SiC (P6_3mc)", "note": "The charge in mid-gap is 0 in r²SCAN, −1 in HSE06, 0 in rev-vdW-DF2.", "r²SCAN": 9.41, "HSE06": 10.04, "rev-vdW-DF2": 9.39}, {"member": "Si2CN4 (Aea2)", "note": "HSE06 isn't given the part of the larger supercell's change that it has already gained.", "r²SCAN": 6.16, "HSE06": 6.53, "rev-vdW-DF2": 5.5}, {"member": "Si3N4 (P6_3/m)", "note": "The charge in mid-gap is −2 in r²SCAN, −3 in HSE06. In HSE06 and DD-RSH-CAM a state came from a start with a further trapped hole, which r²SCAN wasn't given.", "r²SCAN": 7.3, "HSE06": 7.69}, {"member": "ZrSiO4 (I4_1/amd)", "r²SCAN": 10.98, "HSE06": 11.22, "rev-vdW-DF2": 10.32}, {"member": "Si3N4 (P31c)", "r²SCAN": 6.83, "rev-vdW-DF2": 6.4}, {"member": "Si2ON2 (Cmc2_1)", "note": "In DD-RSH-CAM a state came from a start with a further trapped hole, which r²SCAN wasn't given. It was also given starting structures that our other runs suggested, which other members may have lacked.", "r²SCAN": 8.45, "HSE06": 8.87, "rev-vdW-DF2": 7.7}, {"member": "HfSiO4 (I4_1/amd)", "note": "The shift of VASP's values is 0.22 eV upwards.", "r²SCAN": 10.71, "HSE06": 11.12, "rev-vdW-DF2": 10.31}], "agreement": {"margin": 0.1, "all methods": {"on_each_member's_sign": {"agree": 11, "disagree": 0}, "on_each_pair's_order": {"agree": 51, "disagree": 0, "too_close_to_tell": 2}}, "rev-vdW-DF2 against r²SCAN": {"on_each_member's_sign": {"agree": 10, "disagree": 0}, "on_each_pair's_order": {"agree": 43, "disagree": 0, "too_close_to_tell": 2}, "mean_difference": -0.418, "mean_absolute_difference_as_percent_of_the_mean_size": 6.6, "mean_absolute_difference_in_changes_between_members_as_percent_of_their_mean_size": 11.4}, "HSE06 against r²SCAN": {"on_each_member's_sign": {"agree": 9, "disagree": 0}, "on_each_pair's_order": {"agree": 34, "disagree": 0, "too_close_to_tell": 2}, "mean_difference": 0.439, "mean_absolute_difference_as_percent_of_the_mean_size": 5.6, "mean_absolute_difference_in_changes_between_members_as_percent_of_their_mean_size": 5.2}}}]}